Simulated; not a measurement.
{"formula": "Cu2Br3", "space_group": "Imm2", "property": "relaxed structure and formation energy", "method": {"name": "r²SCAN+rVV10", "program": "dft"}, "notes": ["A learned potential took the relaxation's first steps, and DFT finished it. No distortion of lower symmetry was looked for, except any that an order of spins or orbitals brings, so the crystal may be unstable against one.", "The hull is built from a list of measured and predicted phases of these elements, in the same method. Most of those were relaxed by a learned potential and then loosely by DFT, which in a few left the potential's cell as it was.", "In our tests the cohesive energies of 22 transition metals missed by 0.4 eV per atom on average, and a compound carries its elements' errors in proportion.", "The states at the Fermi level are averaged over about 0.1 eV.", "A label such as Br1 counts that element's sites, in the structure's order.", "The formation energy is relative to fcc Cu and solid Br₂.", "r²SCAN binds monovalent Cu in halides too weakly against divalent Cu and the metal, by 0.3 to 0.5 eV for each Cu atom in our tests against measurement. So it makes the real CuCl, CuBr and CuI unstable, and halides with less Cu too stable.", "Without a U, r²SCAN+rVV10 can turn an insulating oxide or halide with moments into a metal.", "r²SCAN+rVV10 can give a metal moments that are too large, or that the real one lacks, and can choose the wrong order."], "caution": "Some of these results are doubtful; see the notes after them.", "structure": {"cell": {"a": 3.827, "b": 11.56, "c": 5.515}, "sites": [["Cu", "4d", 0, 0.1605, 0], ["Br", "2a", 0, 0, 0.2597], ["Br", "4d", 0, 0.3375, 0.2347]], "relaxed_in": "r²SCAN+rVV10", "before_relaxation": {"source": "a calculated one from the Open Quantum Materials Database", "space_group": "Imm2", "cell": {"a": 3.912, "b": 11.961, "c": 5.718}, "sites": [["Cu", "4d", 0, 0.1609, 0], ["Br", "2a", 0, 0, 0.2398], ["Br", "4d", 0, 0.3292, 0.2483]]}}, "values": {"formation_energy_eV_per_atom": -0.388, "energy_above_hull_meV_per_atom": 22, "cohesive_energy_eV_per_atom": 2.93, "band_gap_eV": 0.0, "states_at_fermi_level_per_eV_per_atom": 0.99, "unenhanced_sommerfeld_coefficient_mJ_per_K2_per_mol_of_atoms": 2.33, "density_g_per_cm3": 4.99, "volume_Å3_per_atom": 24.4, "magnetic_order": "ferromagnetic", "kind_of_order_is_decided_in_this_method": false, "net_moment_μB_per_formula_unit": 0.46, "dimensions_of_bonding": 3, "is_polar": true, "nearest_neighbours_Å": {"Cu–Br": 2.34}, "neighbours": {"Cu": "4 Br (1 at 2.34, 2 at 2.41 and 1 at 2.42 Å) [CuBr₄ tetrahedron, angles 105 to 112°]", "Br1": "2 Cu at 2.34 Å (105° apart)", "Br2": "3 Cu (2 at 2.41 and 1 at 2.42 Å)"}, "shortest_distances_of_other_pairs_Å": {"Cu–Cu": 3.71}, "lowest_mixture_of_other_formulas": [{"formula": "Cu3Br4", "space_group": "P-43m", "share_of_atoms": 0.7, "formation_energy_eV_per_atom": -0.405, "structure_is_from": "OQMD"}, {"formula": "CuBr2", "space_group": "C2/m", "share_of_atoms": 0.3, "formation_energy_eV_per_atom": -0.422, "structure_is_from": "the Materials Project"}], "energy_above_that_mixture_meV_per_atom": 22}, "notes_on_the_results": {"notes": ["Through its 4 Br, Cu shares corners with 7 Cu (Cu–Br–Cu 105 to 109°).", "Another structure of this formula, one built by analogy with a form of Ag₂Br₃, in space group R-3c, lies 35 meV per atom above the crystal.", "The relaxed crystal is itself among the listed phases, one from OQMD.", "The magnetic order is undecided, since the lowest states are too close to rank with confidence."], "on_the_method": {"known_error": "On compounds with a large volume per atom in our tests, it missed measured formation enthalpies by 0.06 eV per atom and volumes by 1.7% on average. Its competing phases and elements may have used any of our builds. Put on one zero, their energies agreed within 0.13 meV per atom in nine of ten, but about one magnetic run in fifty ended in another state."}}, "run_times": {"relaxation_and_ground_state": ["The learned potential PET-MAD, first guess at the structure, which DFT may not use (5 atoms): 6 s on 4 vCPUs (AMD EPYC).", "r²SCAN+rVV10 single point, 11 runs: from 10 s (5 atoms, 144 k-points, light settings) to 26 s (10 atoms, 72 k-points, spin-polarised, light settings) on 4 vCPUs (Intel Xeon), summing to 3.2 min.", "r²SCAN+rVV10 single point, 3 runs (spin-polarised): from 8 s (10 atoms, 96 k-points, light settings) to 18 s (5 atoms, 960 k-points) on 16 vCPUs (Intel Xeon), summing to 35 s.", "r²SCAN+rVV10 relaxation (5 atoms, 320 k-points, spin-polarised, 6 steps): 20 s on 16 vCPUs (Intel Xeon).", "r²SCAN+rVV10 single point with band energies, 2 runs (5 atoms, 960 k-points, spin-polarised): 24 s (bands at 4 k-points) and 36 s (bands at 307 k-points) on 16 vCPUs (Intel Xeon).", "Together these used 44 vCPU-minutes."]}}